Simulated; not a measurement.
{"material": "rutile TiO₂ with 1 Pb for Ti and 2 interstitial H in 16 formula units, in the lowest arrangement found, stress-free", "wanted": "its energy against competing phases", "series": ["rutile TiO₂ with 1 M for Ti and 2 interstitial H in 16 formula units, in the lowest arrangement found, stress-free: M changes", "rutile TiO₂ with 1 Pb for Ti in 16 formula units, made neutral, in the lowest arrangement found, stress-free: what makes it neutral changes", "rutile TiO₂ with n times 1 Pb for Ti and 2 interstitial H, in the lowest arrangement found, stress-free: the share changes"], "method": "Plane-wave PAW DFT in VASP 6.6.1 (a patched build, r10), at 0 K and without spin, in a neutral periodic cell, Ti₁₅PbH₂O₃₂. It has a cutoff of 600 eV, mostly the GW potentials, a correction for Pulay stress, and 8 k-points, moved a quarter of a step off Γ. The learned potential PET-MAD relaxed all 294 distinct arrangements of the added and missing atoms. It then searched for distortions from 222 shaken starts, and PBEsol relaxed its lowest 6 minima and went on from the lowest. The arrangements had two searches, of which the second and longer favoured symmetric ones, and replaced the first only if PBEsol put it 3 meV per formula unit lower. Each functional relaxed the atoms and the lattice itself, and went on downhill wherever a vibration at Γ was unstable, alone or with a strain, whose stiffness was taken from the learned potential. So only distortions with this cell's period were tried. Each other phase has its own search and relaxations, in a cell and on a k-mesh of its own. HSE06's energies are for the r²SCAN+rVV10 structures, as PBEsol's on a fine k-mesh plus the hybrid's change from it on a coarse one.", "definitions": "A formula unit is that of the undoped host, TiO₂, with its share of any added or missing atoms. Energies have no zero-point or thermal part, and no surfaces. A cell's framework is the bonds of the cations on Ti's sites, up to 1.3 times each one's mean length. The cell counts as its phase while it keeps most of the ideal framework's bonds, gains few others, and keeps roughly its shape, so it may be tilted, distorted, or rebuilt around a dopant. Coordinations are Hoppe's effective ones.", "known_errors": ["Against measurements, where the first method is judged by marks that were set beforehand.", "The enthalpy from undoped rutile to anatase, brookite and α-PbO₂-type TiO₂, in r²SCAN+rVV10, PBEsol, the LDA and HSE06: 3 changes are off by 169%, 287%, 240% and 305% of their mean size (mark 50%); the sign is right in 0, 0, 0 and 0 of 3 (mark 100%). That misses.", "Every method here puts undoped anatase, brookite and α-PbO₂-type TiO₂ below rutile, though all three are measured to lie above it.", "In four cases, finer k-meshes moved these energies by up to 1.5 meV per formula unit (6% of that difference), and HSE06's by up to 4 meV (1% of that one).", "A doped cell is one arrangement, and not an average over them. So the arrangement, and the cell's shape, can decide the sign of a change, and of a trend with the share.", "The learned potential slightly favours polar forms. Of the first 135 cells that were searched again from another seed, two ended lower, by 1 and 4 meV per formula unit. "], "the anatase phase's energy over the rutile one's, in meV per formula unit": {"r²SCAN+rVV10": -18.7, "PBEsol": -68.7, "LDA": -37.1, "HSE06": -113.1, "methods_agree_on_the_sign": "yes"}, "changes": {"from": "rutile TiO₂, stress-free", "the anatase phase's energy over the rutile one's, in meV per formula unit": {"r²SCAN+rVV10": -14.4, "PBEsol": -5.9, "LDA": -2.5, "HSE06": -21.8, "methods_agree_on_the_sign": "yes"}}, "each_phase_in_r²SCAN+rVV10": {"rutile": {"space_group": "P1", "a_b_c_A": [4.72, 4.583, 3.01], "volume_per_formula_unit_A3": 32.55, "mean_bond_A_and_coordination": {"Ti": [1.948, 5.6], "Pb": [2.327, 6.0], "H": [0.981, 1.0]}, "framework's_bonds": {"ideal": 96, "lost": 0, "new": 0}, "largest_shift_from_an_ideal_site_A": 0.52, "HSE06_gap_eV": 1.84}, "anatase": {"space_group": "C2", "a_b_c_A": [3.765, 3.765, 10.102], "volume_per_formula_unit_A3": 35.8, "mean_bond_A_and_coordination": {"Ti": [1.94, 5.7], "Pb": [2.417, 6.0], "H": [0.97, 1.0]}, "framework's_bonds": {"ideal": 96, "lost": 2, "new": 0}, "largest_shift_from_an_ideal_site_A": 0.9, "HSE06_gap_eV": 2.67}}, "run_times": ["a search with the learned potential PET-MAD, 2 runs (50 atoms): 478 to 517 s each on 16 vCPUs (AMD EPYC).", "a search with the learned potential PET-MAD, 2 runs (50 atoms): 796 to 1,392 s each on 32 vCPUs (AMD EPYC, Intel Xeon).", "PBEsol relaxation in VASP, 14 runs (50 atoms): 323 to 1,370 s each on 32 vCPUs (AMD EPYC, Intel Xeon).", "PBEsol forces on displaced atoms in VASP, 32 runs (50 atoms): 1,525 to 5,400 s each on 32 vCPUs (AMD EPYC, Intel Xeon).", "r²SCAN+rVV10 relaxation in VASP, 4 runs (50 atoms): 819 to 1,773 s each on 32 vCPUs (AMD EPYC).", "PBEsol permittivity and Born charges by perturbation theory in VASP, 3 runs (50 atoms): 2,205 to 8,581 s each on 32 vCPUs (AMD EPYC).", "r²SCAN+rVV10 forces on displaced atoms in VASP, 21 runs (50 atoms): 756 to 2,259 s each on 32 vCPUs (AMD EPYC, Intel Xeon).", "r²SCAN+rVV10 relaxation under constant forces in VASP, 4 runs (50 atoms): 2,213 to 3,609 s each on 32 vCPUs (AMD EPYC).", "r²SCAN+rVV10 levels on a fine mesh in VASP (50 atoms): 1,339 s on 32 vCPUs (Intel Xeon).", "PBEsol relaxation under constant forces in VASP, 3 runs (50 atoms): 461 to 1,202 s each on 32 vCPUs (AMD EPYC, Intel Xeon).", "PBEsol levels on a fine mesh in VASP, 3 runs (50 atoms): 689 to 1,190 s each on 32 vCPUs (AMD EPYC, Intel Xeon).", "LDA relaxation in VASP, 3 runs (50 atoms): 406 to 1,269 s each on 32 vCPUs (AMD EPYC).", "LDA forces on displaced atoms in VASP, 11 runs (50 atoms): 218 to 4,044 s each on 32 vCPUs (AMD EPYC, Intel Xeon).", "LDA permittivity and Born charges by perturbation theory in VASP (50 atoms): 3,731 s on 32 vCPUs (AMD EPYC).", "LDA relaxation under constant forces in VASP, 3 runs (50 atoms): 598 to 1,257 s each on 32 vCPUs (AMD EPYC).", "LDA levels on a fine mesh in VASP (50 atoms): 1,286 s on 32 vCPUs (AMD EPYC).", "HSE06 single point in VASP, 2 runs (50 atoms): 1,446 to 1,870 s each on 32 vCPUs (AMD EPYC, Intel Xeon).", "dielectric-dependent hybrid single point in VASP (50 atoms): 1,772 s on 32 vCPUs (AMD EPYC)."]}